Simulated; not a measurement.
{"formula": "W2MoTe2Se4", "space_group": "P3m1", "property": "orbital make-up of the electronic states", "method": {"name": "r²SCAN+rVV10, with Löwdin's projections of the states", "program": "our DFT code", "known_error": "In our tests on 61 crystals, our DFT code and VASP agreed within 0.05 eV on a centre and 1 point on a share nine times in ten, but another choice of orbitals often changes a share by 10 to 60% of itself, and typically moves a centre by 0.1 eV, or by 0.3 for an early metal's d and 0.7 for a metal's p."}, "notes": ["Our DFT code projects the states on free atoms' orbitals, made orthogonal by Löwdin's method, and our own script averages over energy, so counts and shares are approximate.", "A shell's centre is the mean energy of the middle 80% of its filled states, over all its element's atoms, and its marks are the means around their 10% and 90% points. Its count includes its share of the bonds, so a formally empty shell has one too.", "Energies are from the valence-band top, and states are counted down to −17 eV. A shell may have gaps between its marks, so its centre is a mean and needn't be a level. Weight in a distant band can pull a mark far out, and the centre too.", "The shares of the highest filled and the lowest empty state are means over any states that are degenerate with them. Those within 0.3 eV can differ, since a flatter band nearby can outweigh that state.", "The rest of the states lies in shells that aren't named, such as most elements' outer s, or in no orbital, as between the atoms. Most metals' empty p shells aren't projected on, so their neighbours' counts and shares take in part of that weight.", "These states are calculated without spin–orbit coupling, which would split Se 4p, Te 5p and W 5d, and could mix or swap the make-up of the band edges.", "The remaining notes are on the crystal's structure and ground state.", "The ground state's two gaps alone don't show whether spin–orbit coupling has inverted the bands.", "Without spin–orbit coupling, a narrow gap in r²SCAN+rVV10 of a compound of Sb, Te, Hg or Tl can be too wide as well as too narrow.", "With spin–orbit coupling a gap in r²SCAN+rVV10 is usually too narrow, unless the bands are inverted, so it needn't be nearer the real one than the gap without."], "caution": "The crystal's structure or ground state is in some doubt; see the notes after the results.", "structure": {"cell": {"a": 3.376, "c": 20.891}, "sites": [["W", "1a", 0, 0, 0], ["W", "1b", "1/3", "2/3", 0.3297], ["Mo", "1a", 0, 0, 0.6406], ["Te", "1b", "1/3", "2/3", 0.0893], ["Te", "1b", "1/3", "2/3", 0.9107], ["Se", "1a", 0, 0, 0.2512], ["Se", "1a", 0, 0, 0.4081], ["Se", "1b", "1/3", "2/3", 0.5623], ["Se", "1b", "1/3", "2/3", 0.7188]], "relaxed_in": "r²SCAN+rVV10", "starting_structure": "a calculated one from the Alexandria database"}, "values": {"filled_shells": {"W 5d": {"electrons_per_atom": 5.1, "centre_eV": -2.92, "lower_mark_eV": -7.5, "upper_mark_eV": -0.7}, "Mo 4d": {"electrons_per_atom": 5.2, "centre_eV": -3.33, "lower_mark_eV": null, "upper_mark_eV": -1.2}, "Te 5s": {"electrons_per_atom": 1.8, "centre_eV": -11.37, "lower_mark_eV": -13.0, "upper_mark_eV": -5.9}, "Te 5p": {"electrons_per_atom": 4.1, "centre_eV": -3.32, "lower_mark_eV": -6.1, "upper_mark_eV": -0.8}, "Se 4p": {"electrons_per_atom": 4.2, "centre_eV": -3.92, "lower_mark_eV": -6.1, "upper_mark_eV": -1.9}}, "shares_within_0.3_eV_of_the_valence_band_top_percent": {"Te 5p": 49, "W 5d": 43, "Se 4p": 1, "the rest": 6}, "shares_within_0.3_eV_of_the_conduction_band_bottom_percent": {"Mo 4d": 81, "Se 4p": 13, "the rest": 5}, "shares_of_the_highest_filled_state_percent": {"W 5d": 79, "Te 5p": 15, "the rest": 6}, "shares_of_the_lowest_empty_state_percent": {"Mo 4d": 82, "Se 4p": 11, "the rest": 7}}, "ground_state": {"method": "r²SCAN+rVV10", "program": "our DFT code", "energy_above_hull_meV_per_atom": 66, "magnetic_order": "none"}, "notes_on_the_results": {"notes": ["Part of Mo 4d lies far down, among the s bands, which pull its lower mark down to −7.7 eV, so that isn't given as a value.", "The remaining notes are on the crystal's structure and ground state.", "Another structure of this formula, one from the Materials Project in space group P-6m2, lies 26 meV per atom below the crystal."]}, "run_times": {"this_property": ["Our DFT code, r²SCAN+rVV10 single point with density of states (9 atoms, 300 k-points, 1,083-point k-mesh for the density of states): 31 s on 16 vCPUs (AMD EPYC)."]}}